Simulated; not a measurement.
{"formula": "LiFePO4", "space_group": "Pnma", "property": "infrared spectrum", "method": {"name": "r²SCAN+U (U = 2.5 eV on Fe), from the harmonic vibrations at Γ and the Born charges, with those charges from Berry phases, and with the electronic permittivity in HSE06", "program": "dft", "known_error": "In our tests of r²SCAN on 200 measured infrared and Raman lines of 41 crystals, half of the frequencies were within 1.6% and nine in ten within 7%, soft ones worst, but no intensity was compared with a measurement; none of those tests was on a magnet."}, "notes": ["In our tests HSE06's electronic permittivity was 5% below the measured one in MnO, and 7 to 25% below PBEsol+U's in four oxides.", "By symmetry, the optical modes are 11Ag + 7B1g + 11B2g + 7B3g, seen in Raman spectra alone; 13B1u + 9B2u + 13B3u, seen in infrared spectra alone; and 10Au, seen in neither.", "Only a few kinds of bond are examined in naming a mode's motion, so it may also stretch others.", "The lines are at their harmonic, transverse frequencies. Stability away from Γ wasn't calculated. Intensities are areas, averaged over directions and for a mole of the formula as it's written. A relative one has the largest as 100, and is null where symmetry forbids the line. Brackets give the direction of the field that is absorbed. Only the main shares of the kinetic energy are given.", "The remaining notes are on the crystal's structure and ground state.", "In our tests on oxides, the gap in r²SCAN with a U missed measured ones by 0.5 eV on average, and was about as often too wide as too narrow.", "r²SCAN+U can choose the wrong magnetic order, or give one to a crystal that really has none."], "caution": "Some of these results are doubtful; see the notes after them.", "values": {"infrared_active_lines": 35, "strongest_line_cm-1": 929, "its_intensity_km_per_mol": 978, "total_intensity_km_per_mol": 4388, "highest_polar_longitudinal_frequency_cm-1": 1169, "lines": [{"frequency_cm-1": 84, "symmetry": "Au", "relative_intensity": null, "raman_active": false, "kinetic_energy": "O 46%, P 24%, Fe 21%", "motion": "shifts PO₄ groups"}, {"frequency_cm-1": 102, "symmetry": "Ag", "relative_intensity": null, "raman_active": true, "kinetic_energy": "Fe 51%, O 36%"}, {"frequency_cm-1": 105, "symmetry": "B3g", "relative_intensity": null, "raman_active": true, "kinetic_energy": "Fe 53%, O 40%"}, {"frequency_cm-1": 135, "symmetry": "B1g", "relative_intensity": null, "raman_active": true, "kinetic_energy": "O 70%, Fe 18%"}, {"frequency_cm-1": 143, "symmetry": "B3u (∥ a)", "relative_intensity": 0, "raman_active": false, "kinetic_energy": "O 54%, P 29%", "motion": "shifts PO₄ groups"}, {"frequency_cm-1": 155, "symmetry": "B2g", "relative_intensity": null, "raman_active": true, "kinetic_energy": "Fe 76%"}, {"frequency_cm-1": 160, "symmetry": "Ag", "relative_intensity": null, "raman_active": true, "kinetic_energy": "Fe 64%, O 22%"}, {"frequency_cm-1": 163, "symmetry": "B2g", "relative_intensity": null, "raman_active": true, "kinetic_energy": "O 50%, Fe 28%, P 21%", "motion": "shifts PO₄ groups"}, {"frequency_cm-1": 164, "symmetry": "B3g", "relative_intensity": null, "raman_active": true, "kinetic_energy": "O 80%", "motion": "turns PO₄ groups"}, {"frequency_cm-1": 176, "symmetry": "B1u (∥ c)", "relative_intensity": 0, "raman_active": false, "kinetic_energy": "Fe 78%, O 16%"}, {"frequency_cm-1": 179, "symmetry": "B1g", "relative_intensity": null, "raman_active": true, "kinetic_energy": "O 57%, Fe 38%"}, {"frequency_cm-1": 181, "symmetry": "B3u (∥ a)", "relative_intensity": 0, "raman_active": false, "kinetic_energy": "Fe 90%"}, {"frequency_cm-1": 188, "symmetry": "B2u (∥ b)", "relative_intensity": 13, "raman_active": false, "kinetic_energy": "O 53%, Li 22%, Fe 21%"}, {"frequency_cm-1": 190, "symmetry": "Au", "relative_intensity": null, "raman_active": false, "kinetic_energy": "O 48%, Li 41%"}, {"frequency_cm-1": 194, "symmetry": "B1u (∥ c)", "relative_intensity": 3, "raman_active": false, "kinetic_energy": "O 38%, Fe 34%, P 22%", "motion": "shifts PO₄ groups"}, {"frequency_cm-1": 199, "symmetry": "Au", "relative_intensity": null, "raman_active": false, "kinetic_energy": "O 57%, Li 38%", "motion": "turns PO₄ groups"}, {"frequency_cm-1": 201, "symmetry": "B2u (∥ b)", "relative_intensity": 0, "raman_active": false, "kinetic_energy": "Li 81%"}, {"frequency_cm-1": 204, "symmetry": "B2u (∥ b)", "relative_intensity": 0, "raman_active": false, "kinetic_energy": "Li 53%, O 46%"}, {"frequency_cm-1": 208, "symmetry": "Ag", "relative_intensity": null, "raman_active": true, "kinetic_energy": "Fe 43%, O 41%, P 16%"}, {"frequency_cm-1": 213, "symmetry": "Au", "relative_intensity": null, "raman_active": false, "kinetic_energy": "O 46%, Fe 34%, Li 19%"}, {"frequency_cm-1": 222, "symmetry": "Au", "relative_intensity": null, "raman_active": false, "kinetic_energy": "Li 83%"}, {"frequency_cm-1": 229, "symmetry": "B2g", "relative_intensity": null, "raman_active": true, "kinetic_energy": "O 61%, Fe 20%, P 19%", "motion": "shifts PO₄ groups"}, {"frequency_cm-1": 231, "symmetry": "B1u (∥ c)", "relative_intensity": 3, "raman_active": false, "kinetic_energy": "O 36%, Fe 30%, Li 18%"}, {"frequency_cm-1": 236, "symmetry": "B3u (∥ a)", "relative_intensity": 31, "raman_active": false, "kinetic_energy": "Li 44%, O 27%, Fe 21%"}, {"frequency_cm-1": 240, "symmetry": "B1g", "relative_intensity": null, "raman_active": true, "kinetic_energy": "O 81%, P 18%"}, {"frequency_cm-1": 242, "symmetry": "B3g", "relative_intensity": null, "raman_active": true, "kinetic_energy": "O 70%, P 15%"}, {"frequency_cm-1": 247, "symmetry": "B2u (∥ b)", "relative_intensity": 3, "raman_active": false, "kinetic_energy": "O 39%, Li 39%, Fe 18%"}, {"frequency_cm-1": 252, "symmetry": "B1u (∥ c)", "relative_intensity": 9, "raman_active": false, "kinetic_energy": "O 50%, Li 44%"}, {"frequency_cm-1": 259, "symmetry": "Ag", "relative_intensity": null, "raman_active": true, "kinetic_energy": "O 42%, Fe 37%, P 21%", "motion": "shifts PO₄ groups"}, {"frequency_cm-1": 272, "symmetry": "Ag", "relative_intensity": null, "raman_active": true, "kinetic_energy": "O 93%", "motion": "turns PO₄ groups"}, {"frequency_cm-1": 274, "symmetry": "B3u (∥ a)", "relative_intensity": 5, "raman_active": false, "kinetic_energy": "O 52%, Li 25%, Fe 21%"}, {"frequency_cm-1": 286, "symmetry": "B1g", "relative_intensity": null, "raman_active": true, "kinetic_energy": "O 58%, Fe 38%", "motion": "stretches Fe–O"}, {"frequency_cm-1": 294, "symmetry": "B2g", "relative_intensity": null, "raman_active": true, "kinetic_energy": "O 47%, Fe 36%, P 17%", "motion": "stretches Fe–O"}, {"frequency_cm-1": 298, "symmetry": "B1u (∥ c)", "relative_intensity": 2, "raman_active": false, "kinetic_energy": "Li 73%"}, {"frequency_cm-1": 298, "symmetry": "B3u (∥ a)", "relative_intensity": 0, "raman_active": false, "kinetic_energy": "Li 65%, Fe 24%"}, {"frequency_cm-1": 300, "symmetry": "B2g", "relative_intensity": null, "raman_active": true, "kinetic_energy": "O 58%, Fe 36%", "motion": "stretches Fe–O"}, {"frequency_cm-1": 306, "symmetry": "Au", "relative_intensity": null, "raman_active": false, "kinetic_energy": "O 58%, Fe 28%", "motion": "stretches Fe–O"}, {"frequency_cm-1": 325, "symmetry": "B3g", "relative_intensity": null, "raman_active": true, "kinetic_energy": "O 79%", "motion": "stretches Fe–O"}, {"frequency_cm-1": 345, "symmetry": "B3u (∥ a)", "relative_intensity": 0, "raman_active": false, "kinetic_energy": "O 52%, Li 46%"}, {"frequency_cm-1": 347, "symmetry": "B2u (∥ b)", "relative_intensity": 8, "raman_active": false, "kinetic_energy": "O 82%", "motion": "turns PO₄ groups"}, {"frequency_cm-1": 351, "symmetry": "B1u (∥ c)", "relative_intensity": 26, "raman_active": false, "kinetic_energy": "Li 47%, O 42%"}, {"frequency_cm-1": 400, "symmetry": "B1g", "relative_intensity": null, "raman_active": true, "kinetic_energy": "O 99%", "motion": "bends PO₄ groups"}, {"frequency_cm-1": 414, "symmetry": "Au", "relative_intensity": null, "raman_active": false, "kinetic_energy": "Li 74%, O 25%"}, {"frequency_cm-1": 415, "symmetry": "B2u (∥ b)", "relative_intensity": 18, "raman_active": false, "kinetic_energy": "Li 84%, O 16%"}, {"frequency_cm-1": 434, "symmetry": "B3g", "relative_intensity": null, "raman_active": true, "kinetic_energy": "O 94%", "motion": "bends PO₄ groups"}, {"frequency_cm-1": 435, "symmetry": "Au", "relative_intensity": null, "raman_active": false, "kinetic_energy": "O 85%", "motion": "bends PO₄ groups"}, {"frequency_cm-1": 440, "symmetry": "Ag", "relative_intensity": null, "raman_active": true, "kinetic_energy": "O 98%", "motion": "bends PO₄ groups"}, {"frequency_cm-1": 448, "symmetry": "B2g", "relative_intensity": null, "raman_active": true, "kinetic_energy": "O 98%", "motion": "bends PO₄ groups"}, {"frequency_cm-1": 457, "symmetry": "B2u (∥ b)", "relative_intensity": 10, "raman_active": false, "kinetic_energy": "O 92%", "motion": "bends PO₄ groups"}, {"frequency_cm-1": 458, "symmetry": "B3u (∥ a)", "relative_intensity": 7, "raman_active": false, "kinetic_energy": "Li 79%, O 18%"}, {"frequency_cm-1": 469, "symmetry": "B1u (∥ c)", "relative_intensity": 12, "raman_active": false, "kinetic_energy": "Li 73%, O 26%"}, {"frequency_cm-1": 482, "symmetry": "B1u (∥ c)", "relative_intensity": 8, "raman_active": false, "kinetic_energy": "O 89%", "motion": "bends PO₄ groups"}, {"frequency_cm-1": 495, "symmetry": "B3u (∥ a)", "relative_intensity": 0, "raman_active": false, "kinetic_energy": "O 94%", "motion": "bends PO₄ groups"}, {"frequency_cm-1": 539, "symmetry": "B2u (∥ b)", "relative_intensity": 7, "raman_active": false, "kinetic_energy": "O 66%, P 28%", "motion": "bends PO₄ groups"}, {"frequency_cm-1": 546, "symmetry": "Au", "relative_intensity": null, "raman_active": false, "kinetic_energy": "O 65%, P 25%", "motion": "bends PO₄ groups"}, {"frequency_cm-1": 563, "symmetry": "Ag", "relative_intensity": null, "raman_active": true, "kinetic_energy": "O 77%, P 22%", "motion": "bends PO₄ groups"}, {"frequency_cm-1": 565, "symmetry": "B3u (∥ a)", "relative_intensity": 8, "raman_active": false, "kinetic_energy": "O 67%, P 25%", "motion": "bends PO₄ groups"}, {"frequency_cm-1": 567, "symmetry": "B1u (∥ c)", "relative_intensity": 0, "raman_active": false, "kinetic_energy": "O 74%, P 17%", "motion": "bends PO₄ groups"}, {"frequency_cm-1": 581, "symmetry": "B3g", "relative_intensity": null, "raman_active": true, "kinetic_energy": "O 79%, P 21%", "motion": "bends PO₄ groups"}, {"frequency_cm-1": 583, "symmetry": "B2g", "relative_intensity": null, "raman_active": true, "kinetic_energy": "O 78%, P 19%", "motion": "bends PO₄ groups"}, {"frequency_cm-1": 586, "symmetry": "B1g", "relative_intensity": null, "raman_active": true, "kinetic_energy": "O 78%, P 19%", "motion": "bends PO₄ groups"}, {"frequency_cm-1": 621, "symmetry": "Ag", "relative_intensity": null, "raman_active": true, "kinetic_energy": "O 76%, P 23%", "motion": "bends PO₄ groups"}, {"frequency_cm-1": 624, "symmetry": "B1u (∥ c)", "relative_intensity": 9, "raman_active": false, "kinetic_energy": "O 68%, P 22%", "motion": "bends PO₄ groups"}, {"frequency_cm-1": 637, "symmetry": "B2g", "relative_intensity": null, "raman_active": true, "kinetic_energy": "O 79%, P 21%", "motion": "bends PO₄ groups"}, {"frequency_cm-1": 637, "symmetry": "B3u (∥ a)", "relative_intensity": 5, "raman_active": false, "kinetic_energy": "O 69%, P 22%", "motion": "bends PO₄ groups"}, {"frequency_cm-1": 929, "symmetry": "B2u (∥ b)", "relative_intensity": 100, "raman_active": false, "kinetic_energy": "O 59%, P 41%", "motion": "stretches P–O antisymmetrically"}, {"frequency_cm-1": 934, "symmetry": "B3g", "relative_intensity": null, "raman_active": true, "kinetic_energy": "O 58%, P 42%", "motion": "stretches P–O antisymmetrically"}, {"frequency_cm-1": 938, "symmetry": "B3u (∥ a)", "relative_intensity": 0, "raman_active": false, "kinetic_energy": "O 99%", "motion": "stretches P–O symmetrically"}, {"frequency_cm-1": 939, "symmetry": "B1u (∥ c)", "relative_intensity": 0, "raman_active": false, "kinetic_energy": "O 99%", "motion": "stretches P–O symmetrically"}, {"frequency_cm-1": 943, "symmetry": "Ag", "relative_intensity": null, "raman_active": true, "kinetic_energy": "O 99%", "motion": "stretches P–O symmetrically"}, {"frequency_cm-1": 943, "symmetry": "B2g", "relative_intensity": null, "raman_active": true, "kinetic_energy": "O 99%", "motion": "stretches P–O symmetrically"}, {"frequency_cm-1": 980, "symmetry": "Au", "relative_intensity": null, "raman_active": false, "kinetic_energy": "O 58%, P 41%", "motion": "stretches P–O antisymmetrically"}, {"frequency_cm-1": 987, "symmetry": "B1g", "relative_intensity": null, "raman_active": true, "kinetic_energy": "O 57%, P 43%", "motion": "stretches P–O antisymmetrically"}, {"frequency_cm-1": 1003, "symmetry": "Ag", "relative_intensity": null, "raman_active": true, "kinetic_energy": "O 57%, P 42%", "motion": "stretches P–O antisymmetrically"}, {"frequency_cm-1": 1014, "symmetry": "B2g", "relative_intensity": null, "raman_active": true, "kinetic_energy": "O 57%, P 43%", "motion": "stretches P–O antisymmetrically"}, {"frequency_cm-1": 1026, "symmetry": "B3u (∥ a)", "relative_intensity": 82, "raman_active": false, "kinetic_energy": "O 59%, P 40%", "motion": "stretches P–O antisymmetrically"}, {"frequency_cm-1": 1069, "symmetry": "Ag", "relative_intensity": null, "raman_active": true, "kinetic_energy": "O 57%, P 43%", "motion": "stretches P–O antisymmetrically"}, {"frequency_cm-1": 1071, "symmetry": "B1u (∥ c)", "relative_intensity": 64, "raman_active": false, "kinetic_energy": "O 56%, P 43%", "motion": "stretches P–O antisymmetrically"}, {"frequency_cm-1": 1083, "symmetry": "B2g", "relative_intensity": null, "raman_active": true, "kinetic_energy": "O 58%, P 42%", "motion": "stretches P–O antisymmetrically"}, {"frequency_cm-1": 1094, "symmetry": "B3u (∥ a)", "relative_intensity": 3, "raman_active": false, "kinetic_energy": "O 55%, P 45%", "motion": "stretches P–O antisymmetrically"}, {"frequency_cm-1": 1132, "symmetry": "B1u (∥ c)", "relative_intensity": 6, "raman_active": false, "kinetic_energy": "O 56%, P 43%", "motion": "stretches P–O antisymmetrically"}]}, "structure": {"cell": {"a": 10.318, "b": 6.01, "c": 4.688}, "sites": [["Li", "4a", 0, 0, 0], ["Fe", "4c", 0.2186, 0.25, 0.4717], ["P", "4c", 0.4063, 0.25, 0.9169], ["O", "4c", 0.044, 0.25, 0.7102], ["O", "4c", 0.4051, 0.25, 0.2419], ["O", "8d", 0.1651, 0.5462, 0.2844]], "relaxed_in": "r²SCAN+U (U = 2.5 eV on Fe)", "starting_structure": "a measured one from the Crystallography Open Database"}, "ground_state": {"method": "r²SCAN+U", "program": "dft", "energy_above_hull_meV_per_atom": 0, "magnetic_order": "antiferromagnetic"}, "notes_on_the_results": {"notes": ["The second strongest line, at 1026 cm⁻¹, is 82% as strong as the strongest, so a small error could make them change places.", "The Born charges, as means over directions and each element's atoms, are 1.11 for Li, 2.37 for Fe, 3.46 for P and −1.73 for O. A line's dipole needn't follow from the mean Born charges, since their principal values run from −2.57 to −1.18 for O."]}, "run_times": {"this_property": ["r²SCAN+U finite-difference Γ-point phonons with their ground state (28 atoms, 36 k-points, spin-polarised): 32 min on 16 vCPUs (Intel Xeon).", "r²SCAN+U single point with Berry-phase polarisation, 26 runs (28 atoms, 60 k-points, spin-polarised): 13 to 67 s each on 16 vCPUs, summing to 17 min.", "HSE06 single point (28 atoms, 12 k-points, spin-polarised): 3.6 min on 16 vCPUs (Intel Xeon).", "HSE06 DFPT permittivity and Born charges with their ground state (28 atoms, 12 k-points, further k-points of its own for the field's response, spin-polarised): 2.5 min on 32 vCPUs (AMD EPYC).", "Together these used 15 vCPU-hours."]}}